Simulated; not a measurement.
{"material": "amorphous Si₅₀K₂₅P₂₅ oxide", "nominal_atomic_percent": {"K": 9.09, "O": 63.64, "P": 9.09, "Si": 18.18}, "how_its_cells_were_made": "The learned potential PET-MAD-S 1.6 cooled 6 melts of about 99 atoms (starting temperature 3500 to 4400 K) at 77 to 97 K/ps, with its pressure corrected to DFT's, to 45% of their starting temperature, and then to 300 K in a few ps. VASP, in r²SCAN+rVV10 without spin, then relaxed each glass's atoms and volume at 0 K. Springs kept the hot anions from pairing. So fast a quench leaves more disorder than a real glass has, and the composition may really crystallise or unmix.", "cell": "Number 2 of 6. One cell's values scatter about the glass's.", "atoms_in_the_cell": {"K": 9, "O": 63, "P": 9, "Si": 18}, "structure": {"method": "A learned potential's quench, last relaxed in r²SCAN+rVV10 by our DFT code.", "cubic_cell_side_angstrom": 11.759, "positions_angstrom": {"K": [[7.01, 8.48, 8.69], [6.95, 8.91, 3.95], [0.71, 3.15, 1.1], [3.6, 10.87, 8.85], [1.35, 0.71, 4.97], [11.59, 7.25, 0.46], [3.27, 9.14, 5.44], [8.99, 9.52, 0.74], [2.97, 9.72, 1.72]], "O": [[0.28, 7.06, 3.44], [4.82, 7.83, 11.52], [6.95, 4.92, 5.85], [10.23, 8.38, 4.95], [3.5, 4.92, 9.15], [1.76, 2.91, 9.43], [3.92, 0.84, 4.88], [10.27, 2.71, 2.44], [3.11, 9.38, 10.75], [8.96, 1.43, 4.24], [6.13, 3.64, 10.85], [8.37, 10.95, 3.09], [6.92, 4.5, 8.47], [11.74, 9.78, 8.93], [8.07, 8.26, 6.24], [10.05, 5.52, 8.7], [9.91, 3.8, 6.75], [6.74, 7.24, 1.35], [0.25, 5.43, 6.94], [5.53, 10.12, 7.06], [11.08, 11.33, 6.93], [2.76, 1.91, 7.19], [10.3, 8.16, 7.49], [6.62, 6.19, 10.56], [9.09, 7.14, 2.14], [6.07, 3.59, 3.76], [1.81, 5.59, 4.8], [11.27, 9.71, 1.68], [0.65, 9.69, 4.05], [9.44, 1.33, 7.51], [0.21, 2.38, 7.3], [5.7, 0.96, 3.09], [4.96, 5.35, 0.72], [9.08, 11.11, 5.5], [11.06, 4.81, 10.95], [4.75, 10.48, 3.64], [1.86, 10.45, 7.02], [2.44, 6.92, 11.13], [9.22, 10.35, 8.3], [10.35, 3.09, 9.24], [7.53, 11.69, 7.33], [7.76, 2.29, 2.25], [5.24, 0.8, 7.39], [0.84, 7.79, 5.84], [1.32, 11.68, 2.45], [5.26, 2.77, 1.39], [2.77, 7.39, 3.31], [1.09, 0.42, 8.78], [10.76, 11.6, 3.66], [4.31, 2.42, 9.12], [7.83, 4.97, 1.33], [8.63, 3.84, 4.05], [2.61, 6.5, 7.2], [1.63, 5.28, 2.29], [7.26, 6.06, 3.52], [3.98, 7.56, 9.2], [3.52, 3.46, 11.37], [8.63, 4.42, 10.41], [5.04, 3.42, 6.82], [6.26, 11.74, 5.23], [5.13, 6.03, 7.41], [9.61, 6.28, 6.12], [9.62, 8.46, 10.11]], "P": [[10.1, 4.49, 9.9], [3.42, 7.93, 10.7], [9.28, 11.6, 4.05], [9.01, 2.6, 3.16], [9.48, 7.85, 6.22], [6.17, 11.44, 6.78], [7.89, 6.28, 2.02], [4.99, 0.09, 4.19], [1.73, 6.32, 3.33]], "Si": [[4.34, 2.14, 7.52], [0.07, 8.29, 4.49], [3.76, 6.24, 8.27], [1.38, 6.31, 6.19], [10.23, 9.18, 8.87], [5.79, 6.61, 0.17], [0.15, 10.67, 2.73], [10.41, 2.57, 7.67], [7.07, 4.69, 10.07], [0.59, 10.85, 7.84], [3.24, 3.46, 9.78], [10.42, 5.29, 7.11], [6.01, 4.69, 7.14], [7.21, 4.62, 4.29], [1.45, 1.87, 8.21], [6.17, 2.43, 2.65], [9.39, 11.49, 7.12], [4.98, 3.82, 0.23]]}}, "density": {"method": "The volume that VASP's r²SCAN+rVV10 gave after the learned potential's quench.", "known_error": "It was 4% from the measured density (root mean square) in 45 oxide glasses and dense films.", "g_per_cm3": 2.19}, "thermal_conductivity": {"method": "Calculated by the harmonic theory of Allen and Feldman, in r²SCAN+rVV10 without spin, by our plane-wave PAW DFT code. That relaxed the cell's atoms again at its volume, to 0.003 eV/Å, and found its force constants by perturbation theory, at 500 eV and Γ. They were interpolated to 4×4×4 wavevectors, with the long-ranged forces of the Born charges. A mode's diffusivity sums its couplings to the others by the heat flux, and we gave that sum's delta function a Gaussian's standard deviation of 1.4 meV, which is four spacings of the lower half of the modes. The modes have Bose–Einstein statistics, and the structure is frozen at every temperature. Anharmonicity, the long free paths of sound waves, any electrons' heat and a film's interfaces are left out.", "known_error": "It usually reads low, and it failed its check on films. For about 55 bulk oxide glasses at room temperature, it gave a median 0.8 of the measured value, and 0.65 to 1.1 for eight in ten. About a quarter of those were measured as diffusivities, which we multiplied by our own heat capacities. For 19 oxide and nitride films the median was 0.8 too, but that range was 0.5 to 1.6, and it predicted the changes between one laboratory's films no better than assuming none. In–Zn and In–Ga–Zn oxides read 0.45 to 0.75, and no oxide of Hf or Zr could be checked. Other temperatures are nearly unchecked, and the cold values can be much lower still, as Si₃N₄'s was at 100 K.", "at_300_k_w_per_m_k": 0.463, "along_x_y_and_z_at_300_k_w_per_m_k": [0.489, 0.427, 0.473], "by_temperature_w_per_m_k": {"100 K": 0.276, "150 K": 0.348, "200 K": 0.397, "250 K": 0.434, "300 K": 0.463, "400 K": 0.505, "500 K": 0.532, "600 K": 0.551}}, "dielectric_response": {"method": "Perturbation theory in r²SCAN+rVV10 by our DFT code, on a shifted 2×2×2 mesh, with the ions' part from the harmonic modes at Γ. One soft mode can dominate that part in a cell.", "known_error": "These weren't themselves checked against measurements. In 356 oxide cells both constants were a median 2% above those of a method in VASP, whose static constant erred by about 25% against measured oxides. That one was 1.6 to 1.8 times too high for five of nine films with much La or Zr, and only 0.4 to 0.6 of the four highest measured constants, those of Nb₂O₅, SrTa₂O₆, LaLuO₃ and a bismuth borate.", "electronic_dielectric_constant": 2.1, "static_dielectric_constant": 5.21, "mean_born_charges_e": {"K": 1.17, "O": -1.52, "P": 3.21, "Si": 3.12}}, "run_times": ["r²SCAN+rVV10 relaxation, perturbation theory with a field and Allen–Feldman sums in our DFT code (99 atoms): 517 s on 16 vCPUs (AMD EPYC)."]}